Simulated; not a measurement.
{"formula": "C10H8Br4N2Pt", "space_group": "Pc", "property": "band gap", "method": {"name": "HSE06, without phonons or spin–orbit coupling, but for the values that name the coupling", "program": "dft", "known_error": ""}, "notes": ["The change that spin–orbit coupling makes to the gap is from HSE06 made self-consistent with it.", "Coordinates of k are in the reciprocal axes of the conventional cell."], "structure": {"cell": {"a": 8.271, "b": 6.841, "c": 13.307, "beta": 114.57}, "sites": [["N", "2a", 0, 0.0296, 0], ["N", "2a", 0.0031, 0.3629, 0.1012], ["H", "2a", 0.1138, 0.3743, 0.4048], ["H", "2a", 0.1228, 0.2272, 0.7498], ["H", "2a", 0.4196, 0.2393, 0.5205], ["H", "2a", 0.4243, 0.3512, 0.7782], ["H", "2a", 0.4454, 0.0683, 0.1212], ["H", "2a", 0.4473, 0.3346, 0.1936], ["H", "2a", 0.8505, 0.1905, 0.3976], ["H", "2a", 0.8565, 0.4183, 0.6306], ["Pt", "2a", 0.7925, 0.1954, -0.0004], ["C", "2a", 0.1329, 0.2388, 0.4504], ["C", "2a", 0.1394, 0.3633, 0.7137], ["C", "2a", 0.1628, 0.1053, 0.0626], ["C", "2a", 0.1645, 0.2897, 0.1176], ["C", "2a", 0.3004, 0.1648, 0.5144], ["C", "2a", 0.3056, 0.4331, 0.7298], ["C", "2a", 0.3155, 0.0088, 0.0712], ["C", "2a", 0.3185, 0.391, 0.182], ["C", "2a", 0.9841, 0.1381, 0.4453], ["C", "2a", 0.9895, 0.4684, 0.6479], ["Br", "2a", 0.5548, 0.0202, 0.3755], ["Br", "2a", 0.5612, 0.4082, 0.0115], ["Br", "2a", 0.7921, 0.3794, 0.8374], ["Br", "2a", 0.8045, 0.0117, 0.1629]], "relaxed_in": "r²SCAN+rVV10", "starting_structure": "a measured one from the Crystallography Open Database"}, "values": {"band_gap_eV": 3.03, "gap_type": "indirect", "valence_top_at": "zone-boundary point k = (0.5, 0, 0)", "conduction_bottom_at": "zone-boundary point k = (0, 0.5, 0)", "least_direct_gap_eV": 3.11, "least_direct_gap_at": "zone-boundary point k = (0, 0.5, 0)", "band_gap_with_spin_orbit_eV": 2.98, "least_direct_gap_with_spin_orbit_eV": 3.07}, "ground_state": {"method": "r²SCAN+rVV10", "program": "dft", "energy_above_hull_meV_per_atom": 223, "band_gap_eV": 2.19, "band_gap_with_spin_orbit_eV": 2.14, "magnetic_order": "none"}, "run_times": {"this_property": ["HSE06 single point with band energies (50 atoms, 18 k-points, bands at 7 k-points): 2.0 min on 32 vCPUs (Intel Xeon).", "HSE06 single point with band energies (50 atoms, 9 k-points, bands at 2 k-points): 34 s on 16 vCPUs (Intel Xeon).", "HSE06+SOC single point with band energies (50 atoms, 9 k-points, bands at 2 k-points): 2.9 min on 32 vCPUs (Intel Xeon).", "Together these used 2.8 vCPU-hours."]}}